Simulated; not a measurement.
{"conductor": "Mo (bcc)", "boundary": "Σ13 (510)[001] symmetric tilt boundary", "disorientation_deg": 22.6, "guest": "C", "series": ["The resistance that guests add to the Σ13 (510)[001] symmetric tilt boundary of Mo (bcc)", "The resistance that C adds to conductors' grain boundaries"], "method": "Landauer transmission at zero bias between two semi-infinite perfect crystals, from plane-wave PAW DFT in our DFT code, in r²SCAN, PBEsol and LAK (the meta-GGA of Lebeda, Aschebrock and Kümmel), all on one structure. The junction's potential comes from a slab of 81 atoms, with about 15 Å or more of each crystal, k-points that span 38 Å or more, a Gaussian smearing of 0.1 eV and no search for lower electronic states. Each crystal's potential comes from a bulk run of its own. The plane waves fade out smoothly around 450 eV in r²SCAN, 390 eV in PBEsol and 570 eV in LAK. The conductance per area, G, is averaged over the electrons' energies at 300 K, with the atoms at rest, and is summed over 1,472 inequivalent k-points in r²SCAN, which the program refined. With G₁ and G₂ the perfect crystals' ballistic conductances, the specific resistance is 1/G − (1/G₁ + 1/G₂)/2, a formula that takes the arriving electrons' directions to be randomised. 1 fΩ m² is 10⁻¹⁵ Ω m². Those sizes and methods are of the cell with 3.95 guests per nm². The clean boundary has the same cutoffs, in its own repeat.", "structure_found_by": "The clean boundary is flat, ordered and at 0 K. 3,068 trials on interatomic potentials, ranked by the learned potential PET-MAD, proposed its forms. r²SCAN relaxed the best in a periodic bicrystal, whose boundaries are about 13 Å apart, and this is the lowest that ended soundly, or the simplest that ties with it. It was then set between two perfect crystals at r²SCAN's lattice, which were held at the offset of that bicrystal's grains, and r²SCAN relaxed the 20 Å between them again, in a slab with about 7 Å or more of each. At 1.32 guests per nm², a learned potential proposed the guest's sites, r²SCAN relaxed 12 of them, and the lowest sound one was taken. Each denser cell starts from that site in a smaller repeat, with no new search, so it needn't be the lowest form at its coverage, and whether it would form wasn't calculated. Every cell was relaxed as a bicrystal with guests at one of its two boundaries, whose grains could part and slide, and then between perfect crystals as the clean one was. The guests are an ordered array, and not a random one. The dilute guest had no moment over 0.1 μB, so no cell has spin.", "tests": "On 15 ordered grain boundaries in 11 conductors, 25 Å of each crystal in the slab changed the resistance by at most 0.5%. Relaxing a region about 10 Å thicker around each of those boundaries changed its resistance by at most 2%. As a second code, SIESTA with TBtrans repeated 200 of our smaller ordered boundaries in PBEsol, on the same structures and by the same formula. Of those, 95 had a guest, and 183 were drawn at random. It gave no result on 2 more. Our DFT code's whole resistance differed from SIESTA's by a median 1.3%, and by at most 20%. In seven null tests, in which the guest was the host's own atom in a shaken supercell, the resistance came within 1.5% of the clean boundary's, and our margin for a real change is twice that. Without the refined run, what the guests add in the main method moved by a median 0.2% of the clean boundary's resistance, and by at most 3%, in 51 cells of 19 cases. A null test at copper's coherent twin was then 3.6% off, so without that run the margin is 7% at a boundary that reflects under a tenth.", "lab_check": "We found no usable measurement of what a known amount of an impurity adds to a boundary's resistance. On elemental metals' clean boundaries this method missed its lab check, as in earlier studies, since real polycrystals resisted up to several times as much.", "the_dilute_site": {"about": "In r²SCAN, PBEsol and RPBE, on r²SCAN's structures, scaled to each method's lattice, at a fixed length and at 0 K. A negative energy favours the boundary over the guest's lowest site in the bulk. In 20 tests, twice the area moved such an energy by about 0.04 eV on average (3 to 6% of the mean size), and by 0.2 eV at most. The lab check above isn't of these energies.", "sort": "an added atom", "distance_from_the_boundary's_plane_A": 0.0, "segregation_energy_eV": {"r²SCAN": -2.65, "PBEsol": -2.66, "RPBE": -2.36}}, "by_coverage": [{"guests_per_nm2": 1.32, "guests'_spacing_along_their_rows_and_between_those_A": [9.3, 8.1], "doubts": ["Some of these results are doubtful; see the notes after them."], "results": {"r²SCAN": {"specific_resistance_fOhm_m2": 0.586, "conductance_per_fOhm_m2": 0.7163, "perfect_crystal's_ballistic_conductance_per_fOhm_m2": 1.23, "percent_of_channels_reflected": 42.0, "program's_estimate_of_the_k_sum's_error_in_the_conductance_percent": 0.7}, "PBEsol": {"specific_resistance_fOhm_m2": 0.566, "conductance_per_fOhm_m2": 0.7394, "perfect_crystal's_ballistic_conductance_per_fOhm_m2": 1.27, "percent_of_channels_reflected": 41.9, "program's_estimate_of_the_k_sum's_error_in_the_conductance_percent": 0.8}, "LAK": {"specific_resistance_fOhm_m2": 0.612, "conductance_per_fOhm_m2": 0.6893, "perfect_crystal's_ballistic_conductance_per_fOhm_m2": 1.19, "percent_of_channels_reflected": 42.2, "program's_estimate_of_the_k_sum's_error_in_the_conductance_percent": 0.7}}, "clean_boundary's_specific_resistance_fOhm_m2": {"r²SCAN": 0.588, "PBEsol": 0.56, "LAK": 0.625}, "added_resistance_fOhm_m2": {"r²SCAN": -0.002, "PBEsol": 0.006, "LAK": -0.013}, "added_as_percent_of_the_clean": {"r²SCAN": 0, "PBEsol": 1, "LAK": -2}, "agreement": "The change is within our margin of 3% in every method.", "in_r²SCAN": {"guest's_neighbours_within_1.25_times_its_shortest_bonds_A": {"Mo": [2.22, 2.22, 2.33, 2.33, 2.4, 2.4, 2.4, 2.4]}, "widening_over_the_clean_boundary_A": 0.03, "grains'_slide_from_the_start_A": 0.0, "largest_change_in_a_distance_under_3.5_A_from_the_start_A": 0.01, "guest's_Bader_charge_e": -1.51}, "notes_on_the_results": {"doubts": ["In r²SCAN and PBEsol and LAK this cell or the clean one lacks the second, refined self-consistent run, so their difference is less sure."]}}, {"guests_per_nm2": 3.95, "guests'_spacing_along_their_rows_and_between_those_A": [3.2, 8.0], "doubts": ["Some of these results are doubtful; see the notes after them."], "results": {"r²SCAN": {"specific_resistance_fOhm_m2": 0.884, "conductance_per_fOhm_m2": 0.5905, "perfect_crystal's_ballistic_conductance_per_fOhm_m2": 1.24, "percent_of_channels_reflected": 52.2, "program's_estimate_of_the_k_sum's_error_in_the_conductance_percent": 0.8}, "PBEsol": {"specific_resistance_fOhm_m2": 0.812, "conductance_per_fOhm_m2": 0.6258, "perfect_crystal's_ballistic_conductance_per_fOhm_m2": 1.27, "percent_of_channels_reflected": 50.8, "program's_estimate_of_the_k_sum's_error_in_the_conductance_percent": 0.9}, "LAK": {"specific_resistance_fOhm_m2": 0.968, "conductance_per_fOhm_m2": 0.5538, "perfect_crystal's_ballistic_conductance_per_fOhm_m2": 1.19, "percent_of_channels_reflected": 53.6, "program's_estimate_of_the_k_sum's_error_in_the_conductance_percent": 0.8}}, "clean_boundary's_specific_resistance_fOhm_m2": {"r²SCAN": 0.588, "PBEsol": 0.56, "LAK": 0.625}, "added_resistance_fOhm_m2": {"r²SCAN": 0.296, "PBEsol": 0.252, "LAK": 0.343}, "added_as_percent_of_the_clean": {"r²SCAN": 50, "PBEsol": 45, "LAK": 55}, "agreement": "All 3 methods with a value have it raise the resistance, by 45% to 55%.", "in_r²SCAN": {"guest's_neighbours_within_1.25_times_its_shortest_bonds_A": {"Mo": [2.19, 2.19, 2.36, 2.36, 2.39, 2.39, 2.39, 2.39]}, "widening_over_the_clean_boundary_A": 0.07, "grains'_slide_from_the_start_A": 0.01, "largest_change_in_a_distance_under_3.5_A_from_the_start_A": 0.12, "guest's_Bader_charge_e": -1.49}, "notes_on_the_results": {"doubts": ["In r²SCAN and PBEsol and LAK this cell or the clean one lacks the second, refined self-consistent run, so their difference is less sure."]}}], "the_boundary": {"about": "In r²SCAN, for the clean boundary in the periodic bicrystal. A bond joins atoms within 3.8 Å. An atom is disturbed if its neighbours lie, as a root mean square, over a tenth of the shortest bond from their places in either grain.", "lattice_constants_A": [3.151, 3.151, 3.151], "energy_J_m2": 1.951, "excess_volume_A3_per_A2": 0.21, "repeat's_area_A2": 25.3, "the_boundary's_plane_is": "a mirror", "disturbed_atoms_per_nm2": 23.7, "net_bonds_missing_per_nm2": 11.9, "shortest_distances_A": {"bicrystal": {"Mo–Mo": 2.54}, "bulk": {"Mo–Mo": 2.73}}}, "structure_at_3.95_guests_per_nm2": {"guest's_place_among_the_atoms_between_counted_from_0": 16, "repeat_in_the_plane_A": [[3.1508, 0.0, 0.0], [-1.5754, 8.0329, 0.0]], "lower_crystal": {"fills_the_heights_below_A": 3.197, "vectors_A": [[3.1508, 0.0, 0.0], [1.5754, 8.0329, 0.0], [0.0, -3.0896, 0.6179]], "atoms_A": [["Mo", 1.575, -0.002, 6.595]]}, "atoms_between_A": [["Mo", -0.001, 7.412, 3.507], ["Mo", -0.001, 4.321, 4.116], ["Mo", -0.001, 1.231, 4.745], ["Mo", 1.575, 6.174, 5.359], ["Mo", 1.575, 3.085, 5.975], ["Mo", 1.575, 0.0, 6.601], ["Mo", -0.001, 4.937, 7.198], ["Mo", -0.001, 1.849, 7.85], ["Mo", 1.575, 6.803, 8.45], ["Mo", 1.575, 3.686, 9.044], ["Mo", 1.574, 0.6, 9.719], ["Mo", -0.001, 5.573, 10.223], ["Mo", -0.001, 2.385, 10.951], ["Mo", 1.574, 7.459, 11.58], ["Mo", 1.574, 4.248, 11.995], ["Mo", 1.574, 1.433, 13.242], ["C", -0.001, 2.955, 13.242], ["Mo", -0.001, 6.196, 13.243], ["Mo", 1.574, 4.248, 14.49], ["Mo", 1.574, 7.459, 14.905], ["Mo", -0.002, 2.386, 15.534], ["Mo", -0.002, 5.573, 16.262], ["Mo", 1.574, 0.601, 16.765], ["Mo", 1.573, 3.687, 17.441], ["Mo", 1.573, 6.803, 18.035], ["Mo", -0.002, 1.85, 18.635], ["Mo", -0.002, 4.938, 19.287], ["Mo", 1.573, 0.001, 19.884], ["Mo", 1.573, 3.085, 20.51], ["Mo", 1.573, 6.174, 21.126], ["Mo", -0.002, 1.231, 21.74], ["Mo", -0.002, 4.321, 22.369], ["Mo", -0.002, 7.413, 22.978]], "upper_crystal": {"fills_the_heights_above_A": 23.288, "vectors_A": [[-3.1508, 0.0, 0.0], [-1.5754, -8.0329, 0.0], [0.0, 3.0896, 0.6179]], "atoms_A": [["Mo", 1.573, -0.001, 19.89]]}}, "run_times": ["r²SCAN relaxation between two leads, in our DFT code (54 atoms): 13 s on one H200.", "r²SCAN relaxation of a bicrystal and its third vector, in our DFT code, 2 runs (126 to 127 atoms): 134 to 202 s each on 32 vCPUs (Intel Xeon).", "r²SCAN relaxation between two leads, in our DFT code, 2 runs (55 to 163 atoms): 149 to 438 s each on 32 vCPUs (AMD EPYC, Intel Xeon).", "r²SCAN transmission in our DFT code, 3 runs (80 to 241 atoms): 797 to 13,357 s each on 32 vCPUs (AMD EPYC 9755, Intel Xeon).", "PBEsol transmission in our DFT code, 3 runs (80 to 241 atoms): 810 to 9,915 s each on 32 vCPUs (AMD EPYC, AMD EPYC 9755, Intel Xeon).", "LAK transmission in our DFT code, in which at least one calculation stopped for want of memory: 1,143 s on 32 vCPUs (AMD EPYC 9755).", "LAK transmission in our DFT code (241 atoms): 457 s on one H100.", "LAK transmission in our DFT code, 2 runs (80 to 81 atoms): 962 to 1,899 s each on 32 vCPUs (AMD EPYC, AMD EPYC 9755).", "r²SCAN relaxation of a bicrystal and its third vector, in our DFT code, 2 runs (42 to 43 atoms): 22 to 80 s each on 16 vCPUs (AMD EPYC, Intel Xeon)."]}